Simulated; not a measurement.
{"formula": "Y2PdAu", "space_group": "P2_1/m", "property": "relaxed structure and formation energy", "method": {"name": "r²SCAN", "program": "our DFT code", "known_error": "On alloys and other crystals with few anions or none in our tests, it missed measured formation enthalpies by 0.05 eV per atom and volumes by 1.5% on average. Its competing phases and elements may have used any of our builds. Put on one zero, their energies agreed within 0.13 meV per atom in nine of ten, but about one magnetic run in fifty ended in another state."}, "notes": ["A learned potential took the relaxation's first steps, and DFT finished it. No distortion of lower symmetry was looked for, except any that an order of spins or orbitals brings, so the crystal may be unstable against one.", "The values with spin–orbit coupling rest on a further run, with no atom moved. All the others leave it out. In our tests on six compounds, our DFT code and VASP differed by 0.01 eV per atom on average in the coupling's effect on the formation energy.", "The hull is built from a list of measured and predicted phases of these elements, in the same method. Most of those were relaxed by a learned potential and then loosely by DFT, which in a few left the potential's cell as it was.", "In our tests the cohesive energies of 22 transition metals missed by 0.4 eV per atom on average, and a compound carries its elements' errors in proportion.", "The states at the Fermi level are averaged over about 0.1 eV.", "A label such as Y1 counts that element's sites, in the structure's order.", "The formation energy is relative to hcp Y (ferromagnetic in r²SCAN, unlike the real metal; the moments lower that metal by about 40 meV per Y atom), fcc Pd (ferromagnetic in r²SCAN, unlike the real metal; the moments lower that metal by about 10 meV per Pd atom) and fcc Au."], "caution": "Some of these results are doubtful; see the notes after them.", "values": {"formation_energy_eV_per_atom": -0.943, "energy_above_hull_meV_per_atom": 0, "cohesive_energy_eV_per_atom": 4.88, "band_gap_eV": 0.0, "states_at_fermi_level_per_eV_per_atom": 0.55, "unenhanced_sommerfeld_coefficient_mJ_per_K2_per_mol_of_atoms": 1.3, "density_g_per_cm3": 8.64, "volume_Å3_per_atom": 23.12, "magnetic_order": "none", "formation_energy_with_spin_orbit_eV_per_atom": -0.963, "band_gap_with_spin_orbit_eV": 0.0, "states_at_fermi_level_with_spin_orbit_per_eV_per_atom": 0.54, "dimensions_of_bonding": 3, "is_polar": false, "nearest_neighbours_Å": {"Y–Pd": 2.92, "Pd–Au": 2.93, "Y–Au": 2.97}, "neighbours": {"Y1": "4 Pd (1 at 2.92, 2 at 3.02 and 1 at 3.06 Å) and 3 Au (1 at 3.03 and 2 at 3.04 Å)", "Y2": "4 Au (1 at 2.97, 1 at 3.01 and 2 at 3.04 Å), 3 Pd at 3.02 Å and 8 Y at 3.69 to 3.86 Å", "Pd": "7 Y (1 at 2.92, 5 at 3.02 and 1 at 3.06 Å) and 2 Au at 2.93 Å", "Au": "2 Pd at 2.93 Å and 7 Y at 2.97 to 3.04 Å"}, "lowest_mixture_of_other_formulas": [{"formula": "Y3Pd2Au", "space_group": "P2_1/m", "share_of_atoms": 0.6, "formation_energy_eV_per_atom": -0.936, "structure_is_by_analogy": true}, {"formula": "Y4PdAu3", "space_group": "Pmm2", "share_of_atoms": 0.4, "formation_energy_eV_per_atom": -0.951, "structure_is_from": "Alexandria"}], "energy_above_that_mixture_meV_per_atom": -1}, "structure": {"cell": {"a": 5.649, "b": 4.608, "c": 7.552, "beta": 109.77}, "sites": [["Y", "2e", 0.2204, 0.25, 0.4319], ["Y", "2e", 0.2284, 0.25, 0.9299], ["Pd", "2e", 0.6705, 0.25, 0.2936], ["Au", "2e", 0.6705, 0.25, 0.7917]], "relaxed_in": "r²SCAN", "before_relaxation": {"source": "a calculated one from the Alexandria database", "space_group": "P2_1/m", "cell": {"a": 5.671, "b": 4.663, "c": 7.542, "beta": 109.56}, "sites": [["Y", "2e", 0.2194, 0.25, 0.4319], ["Y", "2e", 0.2284, 0.25, 0.9296], ["Pd", "2e", 0.6698, 0.25, 0.2932], ["Au", "2e", 0.6721, 0.25, 0.7914]]}}, "notes_on_the_results": {"notes": ["Learned potentials relaxed some other structures of this formula and put them higher, and DFT didn't calculate them, so one may still be lower. The nearest is in space group Fm-3m, and is estimated to lie about 45 meV per atom higher.", "The relaxed crystal is itself among the listed phases, one from Alexandria.", "No lower state came from starting with parallel or opposed spins."]}, "run_times": {"relaxation_and_ground_state": ["The learned potential PET-MAD, first guess at the structure, which DFT may not use (8 atoms): 16 s on 4 vCPUs (Intel Xeon).", "Our DFT code, r²SCAN single point, 2 runs (8 atoms): 11 s (200 k-points, light settings) and 13 s (60 k-points, spin-polarised) on 4 vCPUs (AMD EPYC).", "Our DFT code, r²SCAN single point, 9 runs: from 9 s (8 atoms, 200 k-points, spin-polarised, light settings) to 18 s (16 atoms, 100 k-points, spin-polarised, light settings) on 16 vCPUs (AMD EPYC), summing to 1.8 min.", "Our DFT code, r²SCAN relaxation (8 atoms, 210 k-points, 6 steps): 12 s on 16 vCPUs (AMD EPYC).", "Our DFT code, r²SCAN single point with band energies (8 atoms, 240 k-points, bands at 356 k-points): 12 s on 16 vCPUs (AMD EPYC).", "Our DFT code, r²SCAN single point with density of states (8 atoms, 96 k-points, 768-point k-mesh for the density of states): 10 s on 16 vCPUs (AMD EPYC).", "Our DFT code, r²SCAN+SOC single point with density of states (8 atoms, 96 k-points, 768-point k-mesh for the density of states): 32 s on 16 vCPUs (AMD EPYC).", "Together these used 49 vCPU-minutes."]}}